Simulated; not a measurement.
{"material": "Im-3m Ir₃Ge₇(110) on I4/mcm CuAl₂(211)", "family": "joints between two conductors", "design": {"substrate": "CuAl2", "film": "Ir3Ge7", "fit": 1}, "method": "One abrupt interface between two stoichiometric slabs in vacuum, at 0 K, with the film strained to the substrate. Indices are on the axes of each space group's standard setting. Each crystal was relaxed beforehand in r²SCAN+rVV10 in VASP. The learned potential PET-MAD ranked its faces and endings, and with D3 chose the arrangement, and but for magnetic metals and some other magnets set the film's thinning and inner displacements and each slab's far face, which DFT holds as they are. r²SCAN+rVV10 in our DFT code (PAW, 480 eV, dipole correction) relaxed up to 6 Å on each side of the interface, and the same atoms of each slab alone, for up to three pairs of endings. The values are those of the pair with the highest work of separation less the cost of its two cuts, which is the potential's less what the bare slabs gain in DFT.", "check_against_measurements": {"summary": "The works were compared with published values for 30 pairs. The 6 pairs of solid elements, whose values rest on estimated surface energies, were 0.27 J/m² off (root mean square), but the 24 of a metal on a carbide, nitride or boride, mostly measured as liquid drops and then raised by 28% (the median by which the solid metals' calculated surface energies exceed their liquids' measured surface tensions), were 1.3 J/m² too high on average, and their differences hardly beat predicting none (1.15 against 1.26 J/m²). The work functions of 41 faces, nearly all of elements, were 0.31 eV off, and 0.11 eV too low on average. Works between other compounds, and the distance, are unchecked. About a fifth of the library was added after this comparison: most of its magnets, ordered alloys and semimetals, every crystal of over 24 atoms, and those with Pr, Nd or a noble gas.", "properties": {"work of separation": {"bar": "missed, with an error in a change of 1.18 J/m², against a bar of 0.45 and 1.44 for predicting no change", "least_change_taken_as_resolved": "1.45 J/m²"}, "contact potential": {"bar": "missed, with an error in a change of 0.41 eV, against a bar of 0.30 and 0.82 for predicting no change", "least_change_taken_as_resolved": "0.45 eV"}}}, "warnings": ["Nothing tests how far the two crystals would react in time, or whether this interface could be grown. Other faces, endings or oxygen contents can give very different values."], "caution": "Some of these results are doubtful; see the notes after them.", "substrate": {"formula": "CuAl2", "space_group": "I4/mcm", "lattice_lengths_A": [5.99, 5.99, 4.791], "face": "(211)", "cells_in_the_ending": 1, "outer_planes_before_relaxing": "CuAl, Al₂ at 0.6 Å, CuAl at 1.1 Å, CuAl at 2.4 Å", "on_the_relaxed_bare_face": "each element's outermost atom lies at a depth of 0.0 Å for Cu and 0.4 Å for Al", "bare_work_function_eV": 4.23}, "film": {"formula": "Ir3Ge7", "space_group": "Im-3m", "lattice_lengths_A": [8.674, 8.674, 8.674], "face": "(110)", "cells_in_the_ending": 1, "outer_planes_before_relaxing": "Ir₂Ge₂, Ge₂ at 1.0 Å, Ir₂Ge₂ at 2.0 Å, Ge₂ at 2.5 Å", "on_the_relaxed_bare_face": "each element's outermost atom lies at a depth of 0.0 Å for Ge and 0.3 Å for Ir", "note": "The lattice lengths are the unstrained crystal's, and the bare levels the strained film's.", "bare_work_function_eV": 4.79}, "fit": "2 cells of Ir₃Ge₇(110) on 3 of CuAl₂(211), with [1-11] along [01-1], in 110.3 Å² and 170 atoms; the film is strained by +2.1% and +1.5% in the plane and −1.0% along its normal", "values": {"work_of_separation_J_per_m2": 2.78, "shortest_distance_across_A": 2.41, "contact_potential_eV": 0.56}, "standard_errors": {}, "definitions": {"work_of_separation_J_per_m2": "The energy to part the interface into two relaxed slabs, with the film still strained.", "shortest_distance_across_A": "The shortest distance between an atom of the substrate and one of the film.", "contact_potential_eV": "The film's work function less the substrate's, on the bare faces that join."}, "search": ["the learned potential PET-MAD, with D3's dispersion, relaxed 32 placings of 3 pairs of endings, and has a work of separation of 2.88 J/m² for this one", "CuAl₂ ends, before relaxing and in one cell of its face, in CuAl, Al₂ at 0.6 Å, CuAl at 1.1 Å, CuAl at 2.4 Å", "Ir₃Ge₇ ends, before relaxing and in one cell of its face, in Ir₂Ge₂, Ge₂ at 1.0 Å, Ir₂Ge₂ at 2.0 Å, Ge₂ at 2.5 Å"], "other_endings": ["in the same DFT with Ir₃Ge₇ ending in Ge, Ir₂Ge₂ at 1.0 Å, Ge₂ at 1.5 Å (the cut goes through a plane of Ge₂, and leaves it partly filled, with Ge), which ranks 0.44 J/m² behind: contact potential +0.60 eV and work of separation 2.34 J/m², with a bare work function of 4.83 eV for Ir₃Ge₇ and Ge–Cu nearest across (its joined cell's furthest atom, of Al, moved 0.91 Å)", "in the same DFT with Ir₃Ge₇ ending in Ge₂, Ir₂Ge₄ at 1.5 Å, which ranks 0.84 J/m² behind: contact potential +0.36 eV and work of separation 1.85 J/m², with a bare work function of 4.58 eV for Ir₃Ge₇ and Ge–Cu nearest across (its joined cell's furthest atom, of Al, moved 0.63 Å)"], "bonding": "shortest distance across 2.41 Å (Ir–Al, the film's atom first); contacts within 1.17 times their covalent radii and 0.7 Å of both atoms' shortest: Ir–Al 10.9 per nm² at 2.41–2.78 Å, Ge–Cu 6.3 per nm² at 2.44–2.86 Å, Ge–Al 6.3 per nm² at 2.46–2.79 Å, Ir–Cu 4.5 per nm² at 2.69–3.13 Å", "structure": {"cell_A": [[-1.328, 7.555, 0.0], [-14.598, 0.0, 0.0], [0.0, 0.0, 38.4]], "symbols": "Cu Al Al Al Al Cu Cu Al Al Al Al Cu Cu Al Al Al Al Cu Cu Al Al Al Al Cu Cu Al Al Al Al Cu Cu Al Al Al Al Cu Cu Al Al Al Al Cu Cu Al Al Al Al Cu Cu Al Al Al Al Cu Cu Al Al Al Al Cu Cu Al Al Al Al Cu Cu Al Al Al Al Cu Cu Al Al Al Al Cu Cu Al Al Al Al Cu Cu Al Al Al Al Cu Ge Ge Ir Ir Ge Ge Ge Ge Ge Ge Ge Ge Ir Ir Ge Ge Ir Ir Ge Ge Ge Ge Ir Ir Ge Ge Ge Ge Ge Ge Ge Ge Ir Ir Ge Ge Ir Ir Ge Ge Ge Ge Ir Ir Ge Ge Ge Ge Ge Ge Ge Ge Ir Ir Ge Ge Ir Ir Ge Ge Ge Ge Ir Ir Ge Ge Ge Ge Ge Ge Ge Ge Ir Ir Ge Ge Ir Ir Ge Ge", "substrate_atoms": 90, "positions_from_the_learned_potential_A": [[-7.81, 7.14, 7.49], [-8.92, 3.02, 7.86], [-6.76, 5.01, 8.05], [-8.95, 0.11, 7.94], [-6.51, 1.86, 8.27], [-9.19, 5.42, 8.49], [-5.54, 3.69, 9.76], [-8.02, 7.13, 9.98], [-9.19, 1.49, 10.28], [-7.99, 4.08, 10.4], [-10.51, 6.04, 10.66], [-6.74, 1.94, 10.89], [-7.95, 0.22, 12.07], [-5.52, 3.68, 12.29], [-8.04, 5.61, 12.58], [-5.53, 0.65, 12.69], [-8.05, 2.59, 12.98], [-10.49, 6.02, 13.17], [-6.83, 4.3, 14.4], [-7.92, 0.3, 14.55], [-5.65, 2.1, 14.88], [-9.26, 4.66, 14.84], [-6.91, 6.69, 15.3], [-8.11, 2.55, 15.54], [-9.44, 0.87, 16.95], [-7.13, 4.43, 16.94], [-9.27, 6.44, 16.83], [-6.86, 1.6, 17.47], [-9.61, 3.38, 17.22], [-6.98, 6.74, 17.86], [-2.94, 7.14, 7.49], [-4.05, 3.02, 7.86], [-1.9, 5.01, 8.05], [-4.08, 0.11, 7.94], [-1.64, 1.86, 8.27], [-4.33, 5.42, 8.49], [-0.67, 3.69, 9.76], [-3.15, 7.13, 9.98], [-4.32, 1.49, 10.28], [-3.12, 4.08, 10.4], [-5.64, 6.04, 10.66], [-1.88, 1.94, 10.89], [-3.08, 0.22, 12.07], [-0.66, 3.68, 12.29], [-3.17, 5.61, 12.58], [-0.66, 0.65, 12.69], [-3.17, 2.59, 12.96], [-5.65, 6.04, 13.2], [-1.92, 4.33, 14.41], [-3.09, 0.2, 14.57], [-0.65, 2.18, 14.84], [-4.38, 4.7, 14.86], [-2.01, 6.66, 15.36], [-3.19, 2.55, 15.43], [-4.43, 0.9, 16.74], [-2.29, 4.29, 16.92], [-4.7, 6.09, 17.19], [-1.95, 1.04, 16.89], [-4.82, 3.35, 17.22], [-2.31, 6.53, 17.82], [-12.68, 7.14, 7.49], [-13.79, 3.02, 7.86], [-11.63, 5.01, 8.05], [-13.82, 0.11, 7.94], [-11.38, 1.86, 8.27], [-14.06, 5.42, 8.49], [-10.4, 3.69, 9.76], [-12.89, 7.13, 9.98], [-14.05, 1.49, 10.28], [-12.86, 4.08, 10.4], [-15.37, 6.04, 10.66], [-11.61, 1.94, 10.89], [-12.81, 0.22, 12.07], [-10.39, 3.68, 12.29], [-12.9, 5.61, 12.58], [-10.4, 0.65, 12.69], [-12.9, 2.56, 13.04], [-15.33, 6.07, 13.27], [-11.68, 4.27, 14.44], [-12.79, 0.22, 14.7], [-10.52, 2.03, 14.96], [-14.09, 4.77, 15.01], [-11.6, 6.67, 15.19], [-12.89, 2.55, 15.64], [-13.93, 0.69, 17.05], [-12.16, 4.67, 17.01], [-14.59, 6.07, 18.45], [-11.87, 1.84, 18.17], [-14.41, 3.15, 17.34], [-12.99, 7.18, 17.05], [-11.95, 1.66, 30.59], [-14.42, 6.79, 30.91], [-13.97, 0.76, 29.01], [-12.7, 7.08, 29.01], [-14.62, 3.16, 29.31], [-12.38, 4.6, 29.16], [-9.44, 3.19, 29.16], [-9.11, 0.54, 29.31], [-14.69, 6.22, 27.71], [-12.0, 1.57, 27.69], [-0.77, 1.42, 27.11], [-11.3, 6.42, 27.1], [-10.92, 3.9, 27.09], [-1.16, 3.92, 27.03], [-9.36, 2.02, 26.25], [-13.34, 3.91, 26.23], [-11.78, 2.05, 25.15], [-14.89, 5.77, 25.16], [-13.99, 0.76, 25.12], [-12.67, 7.07, 25.11], [-1.39, 3.45, 24.6], [-10.68, 4.39, 24.6], [-11.29, 6.42, 23.08], [-0.77, 1.43, 23.09], [-10.45, 1.41, 23.08], [-1.63, 6.43, 23.11], [-13.53, 5.17, 23.1], [-13.1, 2.69, 23.09], [-10.66, 4.41, 21.59], [-1.39, 3.45, 21.64], [-12.71, 7.11, 21.05], [-13.88, 0.72, 21.12], [-14.9, 5.72, 21.06], [-11.74, 2.13, 21.0], [-13.32, 3.92, 20.01], [-9.32, 1.99, 19.93], [-1.21, 3.88, 19.18], [-10.91, 4.06, 19.14], [-11.49, 6.55, 18.95], [-0.66, 1.35, 19.18], [-5.32, 5.44, 30.59], [-6.46, 3.01, 30.91], [-7.33, 4.54, 29.01], [-4.74, 3.3, 29.01], [-7.98, 6.93, 29.31], [-4.41, 0.82, 29.16], [-2.81, 6.97, 29.16], [-2.47, 4.32, 29.31], [-6.73, 2.44, 27.71], [-5.37, 5.35, 27.69], [-8.73, 5.19, 27.11], [-3.34, 2.64, 27.1], [-2.95, 0.12, 27.09], [-7.8, 0.15, 27.03], [-2.72, 5.8, 26.25], [-5.37, 0.13, 26.23], [-5.14, 5.83, 25.15], [-6.92, 2.0, 25.16], [-7.36, 4.54, 25.12], [-4.71, 3.29, 25.11], [-9.35, 7.23, 24.6], [-2.72, 0.61, 24.6], [-3.33, 2.64, 23.1], [-8.74, 5.19, 23.09], [-3.81, 5.17, 23.13], [-8.26, 2.65, 23.09], [-5.58, 1.39, 23.11], [-6.51, 6.46, 23.12], [-2.72, 0.62, 21.6], [-9.36, 7.18, 21.56], [-4.8, 3.33, 21.06], [-7.24, 4.48, 21.08], [-6.96, 1.89, 21.08], [-5.1, 5.92, 21.14], [-5.34, 0.17, 20.07], [-2.8, 5.75, 20.08], [-7.9, 0.01, 19.09], [-2.96, 0.26, 19.1], [-3.42, 2.7, 19.11], [-8.58, 5.1, 19.11]], "relaxed_positions_A": [[-7.81, 7.14, 7.49], [-8.92, 3.02, 7.86], [-6.76, 5.01, 8.05], [-8.95, 0.11, 7.94], [-6.51, 1.86, 8.27], [-9.19, 5.42, 8.49], [-5.54, 3.69, 9.76], [-8.02, 7.13, 9.98], [-9.19, 1.49, 10.28], [-7.99, 4.08, 10.4], [-10.51, 6.04, 10.66], [-6.74, 1.94, 10.89], [-7.95, 0.22, 12.07], [-5.52, 3.68, 12.29], [-8.04, 5.61, 12.58], [-5.53, 0.65, 12.69], [-8.06, 2.58, 12.98], [-10.49, 6.01, 13.16], [-6.83, 4.31, 14.38], [-7.92, 0.29, 14.55], [-5.64, 2.13, 14.88], [-9.25, 4.71, 14.89], [-6.92, 6.71, 15.31], [-8.09, 2.55, 15.54], [-9.47, 0.86, 16.96], [-7.12, 4.46, 16.92], [-9.26, 6.46, 16.86], [-6.85, 1.55, 17.42], [-9.57, 3.38, 17.26], [-6.96, 6.75, 17.89], [-2.94, 7.14, 7.49], [-4.05, 3.02, 7.86], [-1.9, 5.01, 8.05], [-4.08, 0.11, 7.94], [-1.64, 1.86, 8.27], [-4.33, 5.42, 8.49], [-0.67, 3.69, 9.76], [-3.15, 7.13, 9.98], [-4.32, 1.49, 10.28], [-3.12, 4.08, 10.4], [-5.64, 6.04, 10.66], [-1.88, 1.94, 10.89], [-3.08, 0.22, 12.07], [-0.66, 3.68, 12.29], [-3.17, 5.61, 12.58], [-0.66, 0.65, 12.69], [-3.17, 2.59, 12.96], [-5.64, 6.04, 13.2], [-1.91, 4.35, 14.41], [-3.08, 0.2, 14.57], [-0.63, 2.19, 14.85], [-4.37, 4.71, 14.89], [-2.01, 6.69, 15.35], [-3.17, 2.56, 15.44], [-4.41, 0.91, 16.75], [-2.25, 4.31, 16.94], [-4.65, 6.14, 17.18], [-1.93, 1.06, 16.91], [-4.79, 3.35, 17.24], [-2.27, 6.56, 17.85], [-12.68, 7.14, 7.49], [-13.79, 3.02, 7.86], [-11.63, 5.01, 8.05], [-13.82, 0.11, 7.94], [-11.38, 1.86, 8.27], [-14.06, 5.42, 8.49], [-10.4, 3.69, 9.76], [-12.89, 7.13, 9.98], [-14.05, 1.49, 10.28], [-12.86, 4.08, 10.4], [-15.37, 6.04, 10.66], [-11.61, 1.94, 10.89], [-12.81, 0.22, 12.07], [-10.39, 3.68, 12.29], [-12.9, 5.61, 12.58], [-10.4, 0.65, 12.69], [-12.89, 2.55, 13.06], [-15.32, 6.06, 13.26], [-11.67, 4.29, 14.44], [-12.78, 0.24, 14.68], [-10.49, 2.08, 14.93], [-14.06, 4.81, 15.05], [-11.62, 6.7, 15.18], [-12.86, 2.56, 15.65], [-13.92, 0.71, 17.03], [-12.1, 4.7, 17.03], [-14.57, 6.04, 18.5], [-11.82, 1.81, 18.24], [-14.37, 3.15, 17.38], [-13.0, 7.15, 17.08], [-11.95, 1.67, 30.62], [-14.42, 6.8, 30.93], [-13.96, 0.77, 29.04], [-12.69, 7.09, 29.03], [-14.61, 3.17, 29.33], [-12.37, 4.61, 29.18], [-9.44, 3.2, 29.18], [-9.1, 0.55, 29.33], [-14.69, 6.23, 27.74], [-12.0, 1.58, 27.72], [-0.76, 1.43, 27.13], [-11.3, 6.43, 27.13], [-10.91, 3.91, 27.11], [-1.16, 3.93, 27.06], [-9.35, 2.03, 26.27], [-13.33, 3.92, 26.26], [-11.77, 2.06, 25.17], [-14.88, 5.78, 25.18], [-13.99, 0.77, 25.14], [-12.67, 7.08, 25.13], [-1.38, 3.46, 24.62], [-10.68, 4.4, 24.62], [-11.3, 6.42, 23.1], [-0.76, 1.43, 23.1], [-10.44, 1.41, 23.1], [-1.63, 6.44, 23.14], [-13.53, 5.17, 23.13], [-13.1, 2.68, 23.11], [-10.66, 4.43, 21.62], [-1.39, 3.45, 21.67], [-12.72, 7.12, 21.08], [-13.88, 0.71, 21.14], [-14.9, 5.73, 21.08], [-11.73, 2.12, 21.01], [-13.31, 3.92, 20.05], [-9.29, 2.0, 19.99], [-1.21, 3.87, 19.21], [-10.9, 4.06, 19.16], [-11.46, 6.55, 19.02], [-0.66, 1.36, 19.22], [-5.31, 5.45, 30.62], [-6.45, 3.02, 30.93], [-7.33, 4.55, 29.04], [-4.73, 3.31, 29.03], [-7.98, 6.94, 29.33], [-4.41, 0.83, 29.18], [-2.8, 6.98, 29.18], [-2.47, 4.33, 29.33], [-6.72, 2.45, 27.74], [-5.36, 5.36, 27.72], [-8.72, 5.21, 27.13], [-3.34, 2.65, 27.13], [-2.95, 0.13, 27.11], [-7.79, 0.16, 27.06], [-2.72, 5.81, 26.27], [-5.37, 0.14, 26.26], [-5.14, 5.84, 25.17], [-6.92, 2.01, 25.18], [-7.35, 4.55, 25.14], [-4.71, 3.3, 25.13], [-9.35, 7.24, 24.62], [-2.72, 0.62, 24.62], [-3.33, 2.65, 23.11], [-8.73, 5.19, 23.1], [-3.8, 5.18, 23.15], [-8.26, 2.66, 23.13], [-5.57, 1.39, 23.14], [-6.51, 6.47, 23.14], [-2.7, 0.64, 21.62], [-9.35, 7.18, 21.61], [-4.82, 3.35, 21.11], [-7.22, 4.49, 21.13], [-6.96, 1.9, 21.13], [-5.09, 5.93, 21.16], [-5.34, 0.21, 20.1], [-2.8, 5.76, 20.1], [-7.88, 0.03, 19.12], [-2.95, 0.27, 19.11], [-3.43, 2.71, 19.19], [-8.57, 5.11, 19.17]], "largest_force_eV_per_A": 0.034}, "notes_on_the_results": {"warnings": ["The joined cell has rearranged, moving an atom of Cu in CuAl₂ by 1.6 Å, and another search could end elsewhere."]}, "run_times": ["structure search with the learned potential PET-MAD and D3 (170 atoms): 508 s on 16 vCPUs (AMD EPYC).", "r²SCAN+rVV10 relaxation of a slab in our DFT code, 7 runs (80 to 170 atoms): 104 to 461 s each on 16 vCPUs (AMD EPYC, Intel Xeon).", "r²SCAN+rVV10 single point of a slab in our DFT code, 7 runs (80 to 170 atoms): 48 to 282 s each on 16 vCPUs (AMD EPYC)."]}